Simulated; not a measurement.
{"formula": "Ta5W4Rh", "space_group": "P4/mmm", "property": "relaxed structure and formation energy", "method": {"name": "r²SCAN", "program": "dft", "known_error": "On alloys and other crystals with few anions or none in our tests, it missed measured formation enthalpies by 0.05 eV per atom and volumes by 1.5% on average. Its competing phases and elements may have used any of our builds. Put on one zero, their energies agreed within 0.13 meV per atom in nine of ten, but about one magnetic run in fifty ended in another state."}, "notes": ["A learned potential took the relaxation's first steps, and DFT finished it. No distortion of lower symmetry was looked for, except any that an order of spins or orbitals brings, so the crystal may be unstable against one.", "The values with spin–orbit coupling rest on a further run, with no atom moved. All the others leave it out.", "The hull is built from a list of measured and predicted phases of these elements, in the same method. Most of those were relaxed by a learned potential and then loosely by DFT, which in a few left the potential's cell as it was.", "In our tests the cohesive energies of 22 transition metals missed by 0.4 eV per atom on average, and a compound carries its elements' errors in proportion.", "The states at the Fermi level are averaged over about 0.1 eV.", "A label such as Ta1 counts that element's sites, in the structure's order.", "The formation energy is relative to bcc Ta, bcc W and fcc Rh.", "Our list of phases has no other structure of this formula, so none was compared."], "values": {"formation_energy_eV_per_atom": -0.189, "energy_above_hull_meV_per_atom": 28, "cohesive_energy_eV_per_atom": 7.9, "band_gap_eV": 0.0, "states_at_fermi_level_per_eV_per_atom": 0.53, "unenhanced_sommerfeld_coefficient_mJ_per_K2_per_mol_of_atoms": 1.24, "density_g_per_cm3": 17.39, "volume_Å3_per_atom": 16.64, "magnetic_order": "none", "formation_energy_with_spin_orbit_eV_per_atom": -0.19, "band_gap_with_spin_orbit_eV": 0.0, "states_at_fermi_level_with_spin_orbit_per_eV_per_atom": 0.54, "dimensions_of_bonding": 3, "is_polar": false, "nearest_neighbours_Å": {"Ta–W": 2.76, "Ta–Rh": 2.78}, "neighbours": {"Ta1": "8 W at 2.79 Å and 6 Ta (4 at 3.22 and 2 at 3.24 Å)", "Ta2": "8 W at 2.80 Å and 6 Ta (1 at 3.17, 4 at 3.22 and 1 at 3.24 Å)", "Ta3": "4 W at 2.76 Å, 4 Rh at 2.78 Å and 6 Ta (1 at 3.17, 1 at 3.19 and 4 at 3.22 Å)", "W1": "8 Ta (4 at 2.79 and 4 at 2.80 Å) and 6 W (5 at 3.22 and 1 at 3.25 Å)", "W2": "8 Ta (4 at 2.76 and 4 at 2.80 Å), 1 Rh at 3.14 Å and 5 W (4 at 3.22 and 1 at 3.25 Å)", "Rh": "8 Ta at 2.78 Å, 2 W at 3.14 Å and 4 Rh at 3.22 Å"}, "lowest_mixture_of_other_formulas": [{"formula": "TaW2", "space_group": "I4/mmm", "share_of_atoms": 0.6, "formation_energy_eV_per_atom": -0.119, "structure_is_from": "OQMD"}, {"formula": "Ta3Rh", "space_group": "Pm-3n", "share_of_atoms": 0.4, "formation_energy_eV_per_atom": -0.364, "structure_is_by_analogy": true}], "energy_above_that_mixture_meV_per_atom": 28}, "structure": {"cell": {"a": 3.224, "c": 16.013}, "sites": [["Ta", "1a", 0, 0, 0], ["Ta", "2g", 0, 0, 0.2024], ["Ta", "2g", 0, 0, 0.4004], ["W", "2h", 0.5, 0.5, 0.1006], ["W", "2h", 0.5, 0.5, 0.3037], ["Rh", "1d", 0.5, 0.5, 0.5]], "relaxed_in": "r²SCAN", "before_relaxation": {"source": "a calculated one from the Alexandria database", "space_group": "P4/mmm", "cell": {"a": 3.243, "c": 16.107}, "sites": [["Ta", "1a", 0, 0, 0], ["Ta", "2g", 0, 0, 0.2019], ["Ta", "2g", 0, 0, 0.3998], ["W", "2h", 0.5, 0.5, 0.1005], ["W", "2h", 0.5, 0.5, 0.3034], ["Rh", "1d", 0.5, 0.5, 0.5]]}}, "notes_on_the_results": {"notes": ["No lower state came from starting with parallel spins."]}, "run_times": {"relaxation_and_ground_state": ["The learned potential PET-MAD, first guess at the structure, which DFT may not use (10 atoms): 17 s on 4 vCPUs (AMD EPYC).", "r²SCAN single point, 5 runs (10 atoms): from 12 s (256 k-points, light settings) to 19 s (256 k-points, spin-polarised, light settings) on 4 vCPUs (AMD EPYC), summing to 78 s.", "r²SCAN relaxation, 2 runs (10 atoms): 9 s (256 k-points, 5 steps) and 12 s (512 k-points, 4 steps) on 16 vCPUs (AMD EPYC).", "r²SCAN single point with band energies (10 atoms, 288 k-points, bands at 145 k-points): 11 s on 16 vCPUs (AMD EPYC).", "r²SCAN single point with density of states (10 atoms, 162 k-points, 1,296-point k-mesh for the density of states): 20 s on 4 vCPUs (AMD EPYC).", "r²SCAN+SOC single point with density of states (10 atoms, 162 k-points, 1,296-point k-mesh for the density of states): 24 s on 16 vCPUs (AMD EPYC).", "Together these used 23 vCPU-minutes."]}}